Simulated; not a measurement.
{"formula": "La6Ge2PN", "space_group": "P2_1/c", "property": "plasma frequency and Fermi velocity", "method": {"name": "r²SCAN+rVV10", "program": "The DFT code and BoltzTraP2 26.3.1", "known_error": "In our tests on 28 metals, its plasma frequencies missed the measured ones by 13% in the median and were mostly too high, most of all in the magnets Fe and FeSn, at 1.7 and 2.6 times the measured."}, "notes": ["BoltzTraP2 interpolated the bands from 2088 irreducible k-points. The sums over the Fermi surface are at 300 K, without spin–orbit coupling. The plasma frequency is Drude's, unscreened. All electrons are taken to have one mean free path λ, which isn't calculated. Correlations that make electrons heavier are left out.", "These are the figures of the magnetic order that is given, and can change much with that order.", "The remaining notes are on the crystal's structure and ground state.", "r²SCAN+rVV10 can give a metal moments that are too large, or that the real one lacks, and can choose the wrong order."], "caution": "The crystal's structure or ground state is in some doubt; see the notes after the results.", "structure": {"cell": {"a": 6.788, "b": 7.912, "c": 12.511, "beta": 123.48}, "sites": [["La", "4e", 0.1225, 0.1682, 0.443], ["La", "4e", 0.285, 0.7024, 0.4395], ["La", "4e", 0.3938, 0.0341, 0.266], ["Ge", "4e", 0.1921, 0.1082, 0.7548], ["P", "2a", 0, 0, 0], ["N", "2d", 0.5, 0, 0.5]], "relaxed_in": "r²SCAN+rVV10", "starting_structure": "a calculated one from the Alexandria database"}, "values": {"plasma_frequency_eV": 1.07, "rms_fermi_velocity_1e5_m_per_s": 1.71, "resistivity_times_mean_free_path_1e-16_ohm_m2": 80.8, "lowest_plasma_frequency_eV": 0.89, "highest_plasma_frequency_eV": 1.16, "resistivity_times_mean_free_path_along_best_axis_1e-16_ohm_m2": 70.5, "resistivity_times_mean_free_path_along_worst_axis_1e-16_ohm_m2": 107, "spin_polarisation_of_current_percent": 74}, "ground_state": {"method": "r²SCAN+rVV10", "program": "dft", "energy_above_hull_meV_per_atom": 42, "magnetic_order": "ferromagnetic", "kind_of_order_is_decided_in_this_method": false}, "notes_on_the_results": {"notes": ["The plasma frequency is 1.16 eV along b, 1.13 at 10° from a and 0.89 at 10° from the normal to the ab plane, with a root mean square of 1.07.", "The resistivity times λ is 70.5 × 10⁻¹⁶ Ω m² at 8° from a, 73.4 along b and 107 at 8° from the normal to the ab plane, with a harmonic mean of 80.8.", "The mean plasma frequency is 0.99 eV for the majority spin and 0.39 eV for the minority spin, which add in squares. In these sums the two spins have 0.31 and 0.11 states per eV and atom, with root-mean-square velocities of 1.85 and 1.20 × 10⁵ m/s. With one relaxation time, the current's spin polarisation is 74%, in favour of the majority spin.", "The remaining notes are on the crystal's structure and ground state.", "The magnetic order is undecided, since the lowest states are too close to rank with confidence."]}, "run_times": {"this_property": ["r²SCAN+rVV10 single point with band energies, 13 runs (20 atoms, 180 k-points, spin-polarised): from 2.6 min (bands at 45 k-points) to 7.1 min (bands at 320 k-points) on 16 vCPUs, summing to 59 min.", "BoltzTraP2, band interpolation and Boltzmann transport, 5 runs (20 atoms): from 2 s (16 bands, 45 irreducible k-points) to 18 s (18 bands, 2,088 irreducible k-points) on 4 vCPUs, summing to 32 s.", "Together these used 16 vCPU-hours."]}}